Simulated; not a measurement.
{"formula": "Ti3AlC2", "space_group": "P6_3/mmc", "property": "relaxed structure and ground state", "method": {"name": "revPBE", "program": "dft", "in_general": "The crystal is relaxed with density functional theory in a plane-wave PAW code, using revPBE, a GGA functional, with spin. DFT starts from a learned potential's guess (PET-MAD or PET-OMat) where that lies near the starting structure, and from the starting structure too where the guess goes far. A few collinear magnetic orders are tried wherever a moment survives, and the relaxation keeps the starting symmetry unless such an order lowers it. All this is at 0 K, for perfectly ordered crystals, without zero-point energy, spin–orbit coupling, a Hubbard U or long-range dispersion forces."}, "values": {"volume_Å3_per_atom": 12.95, "density_g_per_cm3": 4.16, "formation_energy_eV_per_atom": -0.755, "band_gap_eV": 0.0, "magnetic_order": "none"}, "structure": {"cell": {"a": 3.093, "c": 18.763}, "sites": [["Ti", "2a", 0, 0, 0], ["Ti", "4f", "1/3", "2/3", 0.1267], ["Al", "2b", 0, 0, 0.25], ["C", "4f", "1/3", "2/3", 0.5693]], "relaxed_in": "revPBE", "starting_structure": "a calculated one from the Materials Project", "before_relaxation": {"space_group": "P6_3/mmc", "cell": {"a": 3.072, "c": 18.624}, "sites": [["Ti", "2a", 0, 0, 0], ["Ti", "4f", "1/3", "2/3", 0.1274], ["Al", "2b", 0, 0, 0.25], ["C", "4f", "1/3", "2/3", 0.5695]]}}, "notes_on_the_results": {"notes": ["Relaxed Ti₃AlC₂: space group P6_3/mmc, 12 atoms in the primitive cell, 12.95 Å³ per atom, 4.16 g/cm³", "Neighbours: Ti1 has 6 C at 2.21 Å and 12 Ti (6 at 2.97 and 6 at 3.09 Å) [TiC₆ octahedron]. Ti2 has 3 C at 2.09 Å, 3 Al at 2.92 Å and 9 Ti (3 at 2.97 and 6 at 3.09 Å). Al has 6 Ti at 2.92 Å and 6 Al at 3.09 Å [anticuboctahedron]. C has 6 Ti (3 at 2.09 and 3 at 2.21 Å) [CTi₆ octahedron, angles 88 to 96°].", "Formation energy: −0.755 eV per atom, from hcp Ti (space group P6_3/mmc), fcc Al (space group Fm-3m) and graphite (space group P6_3/mmc).", "Magnetism: no moments. No lower state came from starting with parallel spins.", "Band gap (revPBE): none, so it is a metal. The density of states at the Fermi level, averaged over about 0.1 eV, is 0.31 per eV per atom."]}, "run_times": {"this_calculation": ["revPBE single point, 5 runs (12 atoms): from 14 s (242 k-points, light settings) to 22 s (128 k-points, spin-polarised) on 4 vCPUs (Intel Xeon), summing to 92 s.", "revPBE relaxation (12 atoms, 288 k-points, 6 steps): 31 s on 4 vCPUs (Intel Xeon).", "revPBE single point with band energies (12 atoms, 507 k-points, bands at 153 k-points): 28 s on 4 vCPUs (Intel Xeon).", "Together these used 10 vCPU-minutes."]}}